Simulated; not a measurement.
{"material": "Pt(001) on BaSO₄(001) (baryte structure)", "family": "metal films on oxides and halides", "design": {"metal": "Pt(001)", "substrate": "BaSO4(001)"}, "interface": "Pt(001) on BaSO₄(001) (baryte structure)", "metal_structure": "fcc", "model": "A clean film on a clean face, at 0 K. It is strained to a common cell with at least six of its atoms to a layer, and never to a smaller one or a multiple of that, even where the two lattices match, so it usually meets the face at many different sites. The work of adhesion is the work to part them, or twice the metal's surface energy if that is less. The contact angle follows from it by the Young–Dupré equation.", "method": "r²SCAN+rVV10 with PAW at 450 eV, in the DFT code. The learned potential PET-MAD searched for the face's reconstruction and the film's placing, and DFT relaxed the lowest that it found, with the ceramic's lower half held and the film's outer layers rigid. There is no dipole correction. Each material's crystal and surface energy, and an insulator's band edges, were calculated once beforehand, and aren't among this design's timed runs.", "check_against_measurements": {"summary": "The work of adhesion was compared with published wetting, mostly read at second hand (Harding 1970, Ogino 1973, Li 1992, Gladkikh 2015, and others). Nearly all is of liquid drops, whose works were divided by 0.78, the median ratio of the liquids' measured tensions to the calculated surface energies. On 46 pairs, changes were 0.73 J/m² off, against 0.84 for predicting none, but changes of substrate alone were no better than predicting none, and Fe, Co and Ni on silica came out about 1 J/m² too low. So the least change is supported only for a change of metal. A single contact angle, fitted to all pairs, does better, at 0.60. Pairs that reacted in the laboratory were left out, though some are allowed here, such as Ti on MgO. The angle was not scored, and the height and the barrier are unchecked. Three pairs that were found later, on Y₂O₃ and BaTiO₃, were missed by 0.4 to 0.6 J/m², and leave those figures nearly as they are. Only 16 of the listed crystals were compared, so the rest are unchecked, as are films of Sb, Bi and compounds.", "properties": {"work of adhesion": {"bar": "missed, with an error in a change of 0.73 J/m² where at most 0.45 was allowed, and 73% of signs right where 80% were needed", "least_change_taken_as_resolved": "0.8 J/m²"}}, "failed": {"a work of adhesion's change between two substrates": "an error in a change of 0.68 J/m², against a bar of 0.45 and 0.60 for predicting no change"}}, "work_of_adhesion_J_per_m2": 0.63, "work_to_part_J_per_m2": 0.63, "work_to_part_before_sides_relax_J_per_m2": 0.71, "work_to_part_by_PET_MAD_J_per_m2": 0.25, "given_back_as_sides_relax_J_per_m2": {"film": 0.05, "ceramic": 0.04}, "contact_angle_degrees": 139, "metal_surface_energy_J_per_m2": 2.5, "ceramic_surface_energy_mean_of_both_faces_J_per_m2": 0.53, "first_layer_above_highest_ceramic_atom_angstrom": 2.24, "first_layer_to_nearest_ceramic_atom": {"Pt–O": {"least_angstrom": 2.24, "mean_angstrom": 3.07, "film_atoms": 6, "film_atoms_near_the_least": 2, "near_means_within_angstrom": 0.35}, "Pt–Ba": {"least_angstrom": 3.22, "mean_angstrom": 4.07, "film_atoms": 6, "film_atoms_near_the_least": 1, "near_means_within_angstrom": 0.35}, "Pt–S": {"least_angstrom": 3.46, "mean_angstrom": 4.07, "film_atoms": 6, "film_atoms_near_the_least": 2, "near_means_within_angstrom": 0.35}}, "in_the_top_angstrom_of_a_cell_of_the_bare_face": "3 O, 1 Ba and 1 S", "area_angstrom2": 47.8, "film_principal_strains": [0.0625, -0.0259], "angle_as_laid_between_film_shortest_in_plane_bond_and_face_shortest_repeat_degrees": 0.0, "k_mesh": [5, 3, 1], "electron_barrier_with_HSE06_edges_eV": 4.7, "ceramic_HSE06_gap_on_its_mesh_eV": 8.26, "barrier_range_over_the_middle_atoms_eV": 0.14, "barrier_definition": "The bulk's HSE06 conduction edge, lined up on the electrostatic potential at the slab's middle atoms, less the slab's r²SCAN+rVV10 Fermi level. The range is the span of those atoms' line-ups. That span is between single sites of a thin, relaxed slab, and isn't the mean's error. In 173 test designs the innermost atoms alone moved the mean by at most about 0.25 eV.", "bulk_HSE06_and_r2SCAN_edges_seconds_on_16_CPUs": 94, "crystals": ["BaSO₄ is indexed in Pnma, with a = 8.848 Å, b = 5.408 Å, c = 7.126 Å, as DFT relaxed it. It started from the Crystallography Open Database's entry 8107510, which PET-MAD relaxed first."], "structure_relaxed_by_PET_MAD": {"cell_angstrom": [[0.0, 5.408, 0.0], [-8.848, 0.0, 0.0], [0.0, 0.0, 32.546]], "elements": ["O", "O", "Ba", "O", "O", "S", "S", "O", "O", "Ba", "O", "O", "O", "O", "Ba", "O", "O", "S", "S", "O", "O", "Ba", "O", "O", "O", "O", "Ba", "O", "O", "S", "S", "O", "O", "Ba", "O", "O", "O", "O", "Ba", "O", "O", "S", "S", "O", "O", "Ba", "O", "O", "Pt", "Pt", "Pt", "Pt", "Pt", "Pt", "Pt", "Pt", "Pt", "Pt", "Pt", "Pt", "Pt", "Pt", "Pt", "Pt", "Pt", "Pt", "Pt", "Pt", "Pt", "Pt", "Pt", "Pt"], "positions_angstrom": [[-7.122, 1.111, 5.5], [-0.708, 0.878, 5.826], [-6.027, 3.875, 6.414], [-3.839, 0.068, 6.521], [-3.685, 2.506, 6.386], [-8.257, 1.113, 6.445], [-3.863, 1.338, 7.285], [-8.02, 0.027, 7.463], [-8.248, 2.423, 7.187], [-1.658, 4.076, 7.543], [-5.173, 1.474, 7.966], [-2.744, 1.321, 8.265], [-6.094, 4.061, 9.077], [-3.669, 4.02, 9.445], [-7.23, 1.331, 9.808], [-0.738, 5.271, 10.01], [-0.707, 2.868, 10.0], [-4.996, 4.044, 10.074], [-0.574, 4.069, 10.877], [-5.129, 5.255, 10.929], [-5.162, 2.846, 10.94], [-2.798, 1.37, 11.076], [-8.092, 4.083, 11.498], [-1.666, 4.056, 11.875], [-7.232, 1.385, 12.667], [-0.807, 1.346, 13.059], [-6.087, 4.051, 13.4], [-3.746, 0.16, 13.608], [-3.72, 2.572, 13.603], [-8.319, 1.359, 13.669], [-3.867, 1.369, 14.468], [-8.151, 0.149, 14.529], [-8.184, 2.555, 14.558], [-1.66, 4.085, 14.672], [-5.185, 1.386, 15.119], [-2.757, 1.355, 15.456], [-6.125, 4.084, 16.27], [-3.688, 3.986, 16.617], [-7.171, 1.338, 16.971], [-0.711, 5.29, 17.178], [-0.561, 2.896, 17.496], [-5.018, 4.066, 17.265], [-0.57, 4.209, 18.187], [-5.094, 5.313, 18.068], [-5.195, 2.875, 18.136], [-2.907, 1.458, 18.196], [-8.173, 4.43, 18.948], [-1.798, 4.265, 19.046], [-4.858, 1.509, 21.336], [-1.93, 1.494, 21.339], [-7.837, 1.49, 21.309], [-4.901, 4.214, 21.279], [-2.156, 4.191, 21.225], [-7.642, 4.182, 21.198], [-6.386, 2.873, 23.17], [-3.404, 2.873, 23.194], [-0.456, 2.872, 23.141], [-6.373, 0.155, 23.179], [-3.41, 0.148, 23.195], [-0.456, 0.133, 23.145], [-4.891, 1.513, 25.083], [-1.941, 1.513, 25.083], [-7.84, 1.513, 25.083], [-4.891, 4.217, 25.083], [-1.941, 4.217, 25.083], [-7.84, 4.217, 25.083], [-6.365, 2.865, 27.046], [-3.416, 2.865, 27.046], [-0.467, 2.865, 27.046], [-6.365, 0.161, 27.046], [-3.416, 0.161, 27.046], [-0.467, 0.161, 27.046]]}, "structure_relaxed_by_DFT": {"cell_angstrom": [[0.0, 5.408, 0.0], [-8.848, 0.0, 0.0], [0.0, 0.0, 32.546]], "elements": ["O", "O", "Ba", "O", "O", "S", "S", "O", "O", "Ba", "O", "O", "O", "O", "Ba", "O", "O", "S", "S", "O", "O", "Ba", "O", "O", "O", "O", "Ba", "O", "O", "S", "S", "O", "O", "Ba", "O", "O", "O", "O", "Ba", "O", "O", "S", "S", "O", "O", "Ba", "O", "O", "Pt", "Pt", "Pt", "Pt", "Pt", "Pt", "Pt", "Pt", "Pt", "Pt", "Pt", "Pt", "Pt", "Pt", "Pt", "Pt", "Pt", "Pt", "Pt", "Pt", "Pt", "Pt", "Pt", "Pt"], "positions_angstrom": [[-7.122, 1.111, 5.5], [-0.708, 0.878, 5.826], [-6.027, 3.875, 6.414], [-3.839, 0.068, 6.521], [-3.685, 2.506, 6.386], [-8.257, 1.113, 6.445], [-3.863, 1.338, 7.285], [-8.02, 0.027, 7.463], [-8.248, 2.423, 7.187], [-1.658, 4.076, 7.543], [-5.173, 1.474, 7.966], [-2.744, 1.321, 8.265], [-6.094, 4.061, 9.077], [-3.669, 4.02, 9.445], [-7.23, 1.331, 9.808], [-0.738, 5.271, 10.01], [-0.707, 2.868, 10.0], [-4.996, 4.044, 10.074], [-0.574, 4.069, 10.877], [-5.129, 5.255, 10.929], [-5.162, 2.846, 10.94], [-2.798, 1.37, 11.076], [-8.092, 4.083, 11.498], [-1.666, 4.056, 11.875], [-7.182, 1.37, 12.633], [-0.758, 1.348, 12.99], [-6.06, 4.052, 13.404], [-3.721, 0.156, 13.556], [-3.704, 2.564, 13.552], [-8.28, 1.355, 13.623], [-3.845, 1.362, 14.421], [-8.13, 0.149, 14.488], [-8.149, 2.553, 14.503], [-1.634, 4.071, 14.646], [-5.16, 1.375, 15.073], [-2.729, 1.354, 15.396], [-6.155, 4.079, 16.208], [-3.712, 4.008, 16.479], [-7.171, 1.347, 16.981], [-0.721, 5.311, 17.094], [-0.624, 2.902, 17.237], [-5.019, 4.066, 17.17], [-0.592, 4.16, 18.024], [-5.088, 5.303, 17.983], [-5.16, 2.868, 18.032], [-2.89, 1.437, 18.128], [-8.174, 4.279, 18.764], [-1.802, 4.166, 18.898], [-4.886, 1.519, 21.184], [-1.96, 1.526, 21.214], [-7.868, 1.523, 21.15], [-4.916, 4.224, 21.132], [-2.183, 4.233, 21.1], [-7.642, 4.224, 21.038], [-6.398, 2.876, 23.018], [-3.443, 2.877, 23.048], [-0.47, 2.898, 22.97], [-6.397, 0.165, 23.019], [-3.438, 0.159, 23.045], [-0.47, 0.142, 22.968], [-4.914, 1.519, 24.886], [-1.965, 1.519, 24.886], [-7.863, 1.519, 24.886], [-4.914, 4.223, 24.886], [-1.965, 4.223, 24.886], [-7.863, 4.223, 24.886], [-6.389, 2.871, 26.849], [-3.439, 2.871, 26.849], [-0.49, 2.871, 26.849], [-6.389, 0.167, 26.849], [-3.439, 0.167, 26.849], [-0.49, 0.167, 26.849]]}, "run_times": ["search of a film's placings with PET-MAD (72 atoms): 69 s on 16 vCPUs (AMD EPYC).", "r²SCAN+rVV10 relaxation of a slab, 5 runs (24 to 72 atoms): 30 to 298 s each on 16 vCPUs (AMD EPYC).", "r²SCAN+rVV10 levels of a slab (72 atoms): 49 s on 16 vCPUs (AMD EPYC)."]}